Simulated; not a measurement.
{"formula": "AgCl", "space_group": "Fm-3m", "property": "each d shell's own U and V, and the gap and moments with them", "method": {"name": "linear response for U and V in r²SCAN, starting from the crystal as relaxed in r²SCAN", "program": "dft", "settings": {"element": "Ag"}, "run_in": "r²SCAN+U+V", "as_run": ["Linear response in the DFT code, in r²SCAN, gives this crystal no U. Ag has a full d shell, with every orbital at least 99% filled, and a full shell barely responds to a shift of its levels, so that a U from it would mean nothing."], "in_general": "U, the repulsion within a d shell, and V, that with the ligands' p shells, come from their occupations' response to shifted levels, self-consistently in r²SCAN, on the ground state's structure and magnetic order. A U belongs to its functional and orbitals, here the 2+ ions'. Gaps missed measured ones by 0.4 eV on average in chlorides, bromides and chalcogenides, and 1 in oxides. MnF₂'s is over 3 eV too narrow. The DFT code calculates the states, their responses and each U and V. Our own scripts take means, gaps and orbitals' shares from its outputs, and the middle of any V that it gives only as a range."}, "values": {"mean_U_by_linear_response_in_r²SCAN_in_eV": null, "mean_V_to_the_ligands_by_linear_response_in_r²SCAN_in_eV": null, "band_gap_by_r²SCAN+U+V_in_eV": null, "band_gap_by_r²SCAN+U_with_its_own_U_and_no_V_in_eV": null, "largest_moment_of_an_atom_by_r²SCAN+U+V_in_μB": null}, "structure": {"cell": {"a": 5.545}, "sites": [["Ag", "4a", 0, 0, 0], ["Cl", "4b", 0.5, 0.5, 0.5]], "relaxed_in": "r²SCAN", "starting_structure": "a measured one from the Crystallography Open Database"}, "notes_on_the_results": {"notes": ["Linear response in the DFT code, in r²SCAN, gives this crystal no U. Ag has a full d shell, with every orbital at least 99% filled, and a full shell barely responds to a shift of its levels, so that a U from it would mean nothing."]}, "run_times": {"this_calculation": ["r²SCAN+U+V ground state (2 atoms, 3×3×3 k-mesh): 1 s on 4 vCPUs (Intel Xeon)."]}}